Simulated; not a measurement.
{"formula": "LiCdP", "space_group": "F-43m", "property": "relaxed structure and ground state", "method": {"name": "r²SCAN", "program": "dft", "in_general": "The crystal is relaxed with density functional theory in a plane-wave PAW code, using r²SCAN, a meta-GGA functional, with spin. DFT starts from a learned potential's guess (PET-MAD or PET-OMat) where that lies near the starting structure, and from the starting structure too where the guess goes far. A few collinear magnetic orders are tried wherever a moment survives, and the relaxation keeps the starting symmetry unless such an order lowers it. All this is at 0 K, for perfectly ordered crystals, without zero-point energy, spin–orbit coupling, a Hubbard U or long-range dispersion forces."}, "values": {"volume_Å3_per_atom": 18.84, "density_g_per_cm3": 4.42, "formation_energy_eV_per_atom": -0.571, "cohesive_energy_eV_per_atom": 2.58, "band_gap_eV": 1.11, "least_direct_gap_eV": 1.11, "magnetic_order": "none"}, "structure": {"cell": {"a": 6.092}, "sites": [["Li", "4a", 0, 0, 0], ["Cd", "4b", 0.5, 0.5, 0.5], ["P", "4c", 0.25, 0.25, 0.25]], "relaxed_in": "r²SCAN", "starting_structure": "a calculated one from the Open Quantum Materials Database", "before_relaxation": {"space_group": "F-43m", "cell": {"a": 6.094}, "sites": [["Li", "4a", 0, 0, 0], ["Cd", "4b", 0.5, 0.5, 0.5], ["P", "4c", 0.25, 0.25, 0.25]]}}, "notes_on_the_results": {"notes": ["Relaxed LiCdP: space group F-43m, 3 atoms in the primitive cell, 18.84 Å³ per atom, 4.42 g/cm³", "Neighbours: Li has 4 P at 2.64 Å and 6 Cd at 3.05 Å [LiP₄ tetrahedron]. Cd has 4 P at 2.64 Å and 6 Li at 3.05 Å [CdP₄ tetrahedron]. P has 4 Li at 2.64 Å and 4 Cd at 2.64 Å [PLi₄Cd₄ cube].", "Formation energy: −0.571 eV per atom, from bcc Li (space group Im-3m), hcp Cd (space group P6_3/mmc) and black P (space group Cmce; measured enthalpies usually start from red P or else from white P, which lies higher).", "Magnetism: no moments survive from a start with parallel spins.", "Band gap (r²SCAN): 1.11 eV, direct, at Γ."]}, "run_times": {"this_calculation": ["The learned potential PET-MAD, first guess at the structure, which DFT may not use (3 atoms): 7 s on 4 vCPUs (AMD EPYC).", "r²SCAN single point, 2 runs (3 atoms): 4 s (6×6×6 k-mesh, spin-polarised) and 6 s (9×9×9 k-mesh) on 4 vCPUs (Intel Xeon).", "r²SCAN relaxation (3 atoms, 6×6×6 k-mesh, 4 steps): 4 s on 4 vCPUs (Intel Xeon).", "r²SCAN single point with band energies, 2 runs (3 atoms, 6×6×6 k-mesh): 4 s (bands at 8 k-points) and 5 s (bands at 45 k-points) on 4 vCPUs (Intel Xeon).", "Together these used 2.0 vCPU-minutes."]}}